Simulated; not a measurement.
{"formula": "Mg3Au4Al7", "space_group": "C2/m", "property": "Bader charges", "method": {"name": "r²SCAN, with Bader's analysis of the density", "program": "our DFT code", "known_error": "In our tests on over 100 crystals, our DFT code's and VASP's mean charges of an element differed by 0.01 e in the median, and by about 0.3 e at most, in perchlorates, where our DFT code's match a calculation with all the electrons."}, "notes": ["Sites are numbered by element in the order of the structure's list, and are given only where an element's atoms differ by 0.05 e or more.", "A Bader charge is not an oxidation state: in a salt it's usually smaller, and in an alloy it also counts how the atoms share the space.", "Our own script averages the atoms' charges, and gives any maximum of the density on a bond between two like atoms of a non-metal or metalloid to those atoms.", "Electrons between the atoms, as in an electride, count as an atom's unless the density has a maximum there.", "The values leave out spin–orbit coupling."], "structure": {"cell": {"a": 14.834, "b": 4.124, "c": 9.746, "beta": 123.13}, "sites": [["Mg", "2a", 0, 0, 0], ["Mg", "4i", 0.3102, 0, 0.3046], ["Au", "4i", 0.1121, 0, 0.8233], ["Au", "4i", 0.3348, 0, 0.7405], ["Al", "2c", 0, 0, 0.5], ["Al", "4i", 0.1654, 0, 0.4322], ["Al", "4i", 0.3227, 0, 0.988], ["Al", "4i", 0.4843, 0, 0.6813]], "relaxed_in": "r²SCAN", "starting_structure": "a calculated one from the Alexandria database"}, "values": {"mean_charges_e": {"Mg": 1.61, "Au": -3.25, "Al": 1.16}, "charges_of_unlike_sites_e": {"Au1": -3.33, "Au2": -3.17, "Al1": 0.51, "Al2": 1.06, "Al3": 1.76, "Al4": 1.0}, "mean_basin_volumes_Å3": {"Mg": 6.6, "Au": 37.2, "Al": 11.6}}, "ground_state": {"method": "r²SCAN", "program": "our DFT code", "energy_above_hull_meV_per_atom": 77, "magnetic_order": "none"}, "run_times": {"this_property": ["Our DFT code, r²SCAN single point with Bader charges (14 atoms, 375 k-points): 22 s on 16 vCPUs (AMD EPYC)."]}}